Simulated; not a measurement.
{"formula": "KNaMnI4", "space_group": "P2_1/m", "property": "relaxed structure and formation energy", "method": {"name": "r²SCAN+U+rVV10 (U = 1.7 eV on Mn)", "program": "our DFT code", "known_error": "On oxides and halides with a U in our tests, it missed measured formation enthalpies by 0.03 eV per atom and volumes by 2% on average. Its competing phases and elements may have used any of our builds. Put on one zero, their energies agreed within 0.13 meV per atom in nine of ten, but about one magnetic run in fifty ended in another state."}, "notes": ["A learned potential took the relaxation's first steps, and DFT finished it. No distortion of lower symmetry was looked for, except any that an order of spins or orbitals brings, so the crystal may be unstable against one.", "The values with spin–orbit coupling rest on a further run, with no atom moved and the spins started along c. All the others leave it out. In our tests on six compounds, our DFT code and VASP differed by 0.01 eV per atom on average in the coupling's effect on the formation energy.", "The hull is built from a list of measured and predicted phases of these elements, in the same method. Most of those were relaxed by a learned potential and then loosely by DFT, which in a few left the potential's cell as it was.", "The energies of the metals with a U, and of O₂, F₂ and Cl₂, each have a shift that is fitted to measured formation enthalpies.", "A label such as I1 counts that element's sites, in the structure's order.", "The formation energy is relative to bcc K, bcc Na, Mn's fitted energy and solid I₂.", "Our list of phases has no other structure of this formula, so none was compared.", "Its gap is called direct or indirect in the zone of the magnetic cell, which is twice as large as the crystal's primitive cell and folds its bands.", "In our tests on five chlorides and bromides, the gap in r²SCAN with a U was up to 1.5 eV too narrow.", "With spin–orbit coupling a gap in r²SCAN+U+rVV10 is usually too narrow, so it needn't be nearer the real one than the gap without.", "r²SCAN+U+rVV10 can choose the wrong magnetic order, or give one to a crystal that really has none."], "caution": "Some of these results are doubtful; see the notes after them.", "structure": {"cell": {"a": 7.58, "b": 8.075, "c": 9.222, "beta": 106.59}, "sites": [["K", "2e", 0.2161, 0.25, 0.051], ["Na", "2e", 0.2302, 0.25, 0.5619], ["Mn", "2e", 0.7657, 0.25, 0.6784], ["I", "2e", 0.5422, 0.25, 0.3947], ["I", "2e", 0.5726, 0.25, 0.8822], ["I", "4f", -0.011, 0.4946, 0.2682]], "relaxed_in": "r²SCAN+U+rVV10 (U = 1.7 eV on Mn)", "before_relaxation": {"source": "a calculated one from the Alexandria database", "space_group": "P2_1/m", "cell": {"a": 7.744, "b": 8.314, "c": 9.483, "beta": 106.82}, "sites": [["K", "2e", 0.2239, 0.25, 0.0542], ["Na", "2e", 0.2295, 0.25, 0.5605], ["Mn", "2e", 0.7644, 0.25, 0.6795], ["I", "2e", 0.5455, 0.25, 0.4048], ["I", "2e", 0.5675, 0.25, 0.8702], ["I", "4f", 0.0001, 0.5003, 0.2695]]}}, "values": {"formation_energy_eV_per_atom": -1.225, "energy_above_hull_meV_per_atom": 43, "band_gap_eV": 3.76, "gap_is_direct": false, "least_direct_gap_eV": 3.77, "density_g_per_cm3": 3.83, "volume_Å3_per_atom": 38.64, "magnetic_order": "antiferromagnetic", "kind_of_order_is_decided_in_this_method": true, "net_moment_μB_per_formula_unit": 0.0, "formation_energy_with_spin_orbit_eV_per_atom": -1.209, "band_gap_with_spin_orbit_eV": 3.55, "dimensions_of_bonding": 3, "is_polar": false, "nearest_neighbours_Å": {"Mn–I": 2.68, "Na–I": 3.17, "K–I": 3.42}, "neighbours": {"K": "6 I at 3.42 to 3.58 Å [KI₆ trigonal prism]", "Na": "6 I at 3.17 to 3.43 Å [NaI₆ trigonal prism]", "Mn": "4 I (1 at 2.68, 1 at 2.69 and 2 at 2.73 Å) [MnI₄ tetrahedron, angles 98 to 113°]", "I1": "1 Mn at 2.68 Å, 1 Na at 3.17 Å and 1 K at 3.42 Å", "I2": "1 Mn at 2.69 Å, 1 Na at 3.33 Å and 1 K at 3.48 Å", "I3": "1 Mn at 2.73 Å, 2 Na at 3.31 and 3.43 Å and 2 K at 3.57 and 3.58 Å"}, "shortest_distances_of_other_pairs_Å": {"Na–Mn": 3.89}, "lowest_mixture_of_other_formulas": [{"formula": "KMnI3", "space_group": "Pnma", "share_of_atoms": 0.714, "formation_energy_eV_per_atom": -1.186, "structure_is_by_analogy": true}, {"formula": "NaI", "space_group": "Fm-3m", "share_of_atoms": 0.286, "formation_energy_eV_per_atom": -1.472, "structure_is_from": "the Materials Project"}], "energy_above_that_mixture_meV_per_atom": 43}, "notes_on_the_results": {"notes": ["Through its 6 I, Na shares edges with 2 Na and 2 Mn, and corners with 2 Mn. Through its 4 I, Mn shares edges with 2 Na, and corners with 2 Na. That count leaves out K.", "Occupations of the d shells' natural orbitals, out of 1 for each spin, with U = 1.7 eV on Mn: Mn, majority 1.00 × 5 and minority 0.09, 0.08, 0.07, 0.04 × 2.", "Its band edges weren't searched for again with spin–orbit coupling, so its gap with that may be too wide."]}, "run_times": {"relaxation_and_ground_state": ["The learned potential PET-OMat, first guess at the structure, which DFT may not use (14 atoms): 9 s on 4 vCPUs (AMD EPYC).", "Our DFT code, r²SCAN+U+rVV10 single point, 13 runs (spin-polarised): from 11 s (14 atoms, 24 k-points, light settings) to 44 s (28 atoms, 12 k-points, light settings) on 16 vCPUs (Intel Xeon), summing to 4.2 min.", "Our DFT code, r²SCAN+U+rVV10 relaxation, 5 runs (spin-polarised): from 31 s (14 atoms, 3×3×3 k-mesh, 7 steps) to 99 s (14 atoms, 72 k-points, 2 steps) on 16 vCPUs (Intel Xeon), summing to 5.2 min.", "Our DFT code, r²SCAN+U+rVV10 single point with band energies, 4 runs (28 atoms, spin-polarised): from 50 s (9 k-points, bands at 13 k-points) to 3.1 min (36 k-points, bands at 77 k-points) on 16 vCPUs (Intel Xeon), summing to 7.8 min.", "Our DFT code, r²SCAN+U+rVV10+SOC single point with band energies (28 atoms, 9 k-points, bands at 13 k-points): 2.3 min on 16 vCPUs (Intel Xeon).", "Together these used 5.2 vCPU-hours."]}}